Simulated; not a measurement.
{"formula": "Rb3CuS2", "space_group": "R-3c", "property": "effective masses", "method": {"name": "r²SCAN+rVV10 without spin–orbit coupling or phonons, as the bare bands' conductivity masses, averaged over each edge's carriers at 300 K", "program": "The DFT code and BoltzTraP2 26.3.1", "known_error": "We have no test on bands as narrow as its holes', whose masses depend strongly on the functional, and whose real carriers often hop as small polarons, while in our tests the electrons' masses of 12 semiconductors were 8% off HSE06's."}, "notes": ["A carrier's mass is the harmonic mean over directions.", "The distance to the next band is the least at one k-point, among the states within 0.1 eV of the edge.", "Spin–orbit coupling splits a degenerate valence top, and can make the holes' density-of-states mass lighter.", "The remaining notes are on the crystal's structure and ground state.", "r²SCAN+rVV10 puts Cu's and Ag's filled d levels too high, so such a compound's gap is typically 0.6 to 1.1 eV too narrow, and can close."], "caution": "The crystal's structure or ground state is in some doubt; see the notes after the results.", "structure": {"cell": {"a": 8.961, "c": 17.361}, "sites": [["Rb", "18e", 0.2798, 0, 0.25], ["Cu", "6b", 0, 0, 0], ["S", "12c", 0, 0, 0.1221]], "relaxed_in": "r²SCAN+rVV10", "starting_structure": "a calculated one, made by putting other elements into a structure from the Materials Project or the Crystallography Open Database and relaxing it with the learned potential PET-OMat"}, "values": {"electron_mass_mₑ": 0.44, "electron_masses_by_direction_mₑ": {"in the ab plane": 0.5, "along c": 0.35}, "electron_density_of_states_mass_mₑ": 0.44, "effective_density_of_conduction_states_at_300_K_per_cm3": 7.3e+18, "conduction_bottom_at": "Γ", "distance_to_the_next_conduction_band_eV": 1.06, "hole_mass_mₑ": 14, "hole_masses_by_direction_mₑ": {"in the ab plane": 13, "along c": 15}, "hole_density_of_states_mass_mₑ": 14, "effective_density_of_valence_states_at_300_K_per_cm3": 1.4e+21, "valence_top_at": "Γ", "distance_to_the_next_valence_band_eV": 0.0}, "ground_state": {"method": "r²SCAN+rVV10", "program": "dft", "energy_above_hull_meV_per_atom": 0, "magnetic_order": "none"}, "notes_on_the_results": {"notes": ["Two bands meet at the valence top, to within 5 meV.", "The remaining notes are on the crystal's structure and ground state.", "Learned potentials relaxed some other structures of this formula and put them higher, and DFT didn't calculate them, so one may still be lower."]}, "run_times": {"this_property": ["r²SCAN+rVV10 single point with band energies (12 atoms, 3×3×3 k-mesh, bands at 26 k-points): 18 s on 4 vCPUs (Intel Xeon).", "r²SCAN+rVV10 single point with band energies, 4 runs (12 atoms, 3×3×3 k-mesh): from 6 s (bands at 95 k-points) to 32 s (bands at 320 k-points) on 16 vCPUs, summing to 64 s.", "BoltzTraP2, band interpolation and Boltzmann transport (12 atoms, 5 bands, 168 irreducible k-points): 5 s on 4 vCPUs (AMD EPYC).", "Together these used 19 vCPU-minutes."]}}